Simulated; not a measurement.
{"formula": "SrZrSi2O7", "space_group": "C2", "property": "spin–orbit splittings at the band edges", "method": {"name": "r²SCAN with spin–orbit coupling", "program": "dft", "known_error": "In our tests on 11 semiconductors with no atom heavier than tellurium, r²SCAN's split-off energies were typically 5% under the measured ones (in Carrier and Wei, arXiv:cond-mat/0403409), while its gaps are usually too narrow, and its spin splittings have had only one test against measurement (Sakano et al., arXiv:1205.3005)."}, "notes": ["The bands, and so the gap, were made self-consistent with spin–orbit coupling, with no atom moved.", "Coordinates of k are in the reciprocal axes of the conventional cell.", "The remaining notes are on the crystal's structure and ground state.", "The gap in r²SCAN is typically 20 to 30% too narrow, by our tests."], "caution": "The crystal's structure or ground state is in some doubt; see the notes after the results.", "structure": {"cell": {"a": 7.035, "b": 8.757, "c": 4.685, "beta": 100.1}, "sites": [["Sr", "2a", 0, 0, 0], ["Zr", "2a", 0, 0.5996, 0], ["Si", "4c", 0.2095, 0.2761, 0.4257], ["O", "2b", 0, 0.2129, 0.5], ["O", "4c", 0.1364, 0.7808, 0.277], ["O", "4c", 0.1757, 0.4363, 0.2463], ["O", "4c", 0.223, 0.644, 0.7803]], "relaxed_in": "r²SCAN", "starting_structure": "a calculated one from the Alexandria database"}, "values": {"r²SCAN_gap_without_the_coupling_eV": 5.26, "r²SCAN_gap_with_the_coupling_eV": 5.26, "valence_top_at": "Γ", "conduction_bottom_at": "zone-boundary point k = (0, 1, 0)", "valence_spin_splitting_meV": 0, "valence_spin_splitting_coefficient_α_eV_Å": "under 0.05", "conduction_spin_splitting_meV": 0, "conduction_spin_splitting_coefficient_α_eV_Å": 0.07}, "ground_state": {"method": "r²SCAN", "program": "dft", "energy_above_hull_meV_per_atom": 30, "magnetic_order": "none"}, "notes_on_the_results": {"notes": ["Without the coupling, neither edge is a threefold level that lies clear of the other bands, so no split-off energy is given.", "Spins at the valence edge: the band's two branches lie within 1 meV of each other. Near Γ they have no splitting that is linear in k, or one with a coefficient under 0.05 eV Å. The fit gives about 0.009, which is too small to be resolved here.", "Spins at the conduction edge: the band's two branches lie within 1 meV of each other. Near the zone-boundary point k = (0, 1, 0) they part by 2αk, with a linear coefficient α of 0.07 eV Å along [0 1 0] and next to nothing across it. The spins keep mostly to one axis, along [0 1 0]. Their component along it makes up 93% of their squared length, with each direction of k weighted by its splitting squared. Rashba's pattern makes up 3% of the spins' squared length, with the same weights.", "The remaining notes are on the crystal's structure and ground state.", "Another structure of this formula, a measured one (COD 2009819) in space group P2_1/c, lies 21 meV per atom below the crystal."]}, "run_times": {"this_property": ["r²SCAN+SOC single point with band energies (11 atoms, 75 k-points, with a search for the band edges over many further k-points): 25 s on 16 vCPUs (AMD EPYC)."]}}